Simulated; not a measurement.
{"formula": "Cs2HPO4·2H2O", "space_group": "P2_1/c", "property": "band gap", "method": {"name": "HSE06, without phonons or spin–orbit coupling, but for the values that name the coupling", "program": "dft"}, "notes": ["HSE06's band edges were sought on its k-mesh, at points where the ground state's bands lie at or near their edges, and where its own levels pointed to a narrower gap. So a place that symmetry doesn't fix is usually taken from those bands, and is only rough.", "Coordinates of k are in the reciprocal axes of the conventional cell."], "structure": {"cell": {"a": 7.55, "b": 14.189, "c": 8.009, "beta": 117.29}, "sites": [["Cs", "4e", 0.241, 0.2318, 0.2452], ["Cs", "4e", 0.2488, 0.5813, 0.7546], ["H", "4e", 0.138, 0.0789, 0.4554], ["H", "4e", 0.1935, 0.0213, 0.8795], ["H", "4e", 0.2728, 0.7352, 0.4812], ["H", "4e", 0.3105, 0.0241, 0.6228], ["H", "4e", 0.3638, 0.0764, 0.049], ["P", "4e", 0.2472, 0.6439, 0.2396], ["O", "4e", 0.0871, 0.5842, 0.2557], ["O", "4e", 0.1557, 0.7143, 0.0769], ["O", "4e", 0.2228, 0.0792, 0.9554], ["O", "4e", 0.2792, 0.0828, 0.5493], ["O", "4e", 0.3596, 0.7041, 0.4314], ["O", "4e", 0.4129, 0.5849, 0.2329]], "relaxed_in": "r²SCAN", "starting_structure": "a measured one from the Crystallography Open Database"}, "values": {"band_gap_eV": 6.53, "gap_type": "indirect, but nearly direct", "valence_top_at": "near k = (0.4, 0, −0.33)", "conduction_bottom_at": "Γ", "least_direct_gap_eV": 6.55, "least_direct_gap_at": "Γ", "band_gap_with_spin_orbit_eV": 6.54}, "ground_state": {"method": "r²SCAN", "program": "dft", "energy_above_hull_meV_per_atom": 0, "band_gap_eV": 5.48, "magnetic_order": "none"}, "notes_on_the_results": {"notes": ["The gap with spin–orbit coupling is HSE06's, plus the 0.01 eV that the coupling adds to the gap in r²SCAN on this structure."], "on_the_method": {"known_error": "In our tests on 19 crystals other than halides to which it gave over 6 eV, HSE06 missed the measured gap, mostly an edge of absorption, by 0.65 eV on average, and was usually too narrow."}}, "run_times": {"this_property": ["HSE06 single point with band energies (56 atoms, 10 k-points, bands at 7 k-points): 52 s on 32 vCPUs (AMD EPYC).", "r²SCAN+SOC single point with band energies (56 atoms, 18 k-points, with a search for the band edges over many further k-points): 55 s on 16 vCPUs (AMD EPYC).", "Together these used 42 vCPU-minutes.", "Of these, the runs added for a study of the band edges with spin–orbit coupling (methods run: r²SCAN+SOC) used 15 vCPU-minutes.", "A calculation may also rest on runs that weren't added for it."]}}